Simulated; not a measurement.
{"formula": "Pd5B", "space_group": "P2_1/c", "property": "Bader charges", "method": {"name": "r²SCAN, with Bader's analysis of the density", "program": "our DFT code", "known_error": "In our tests on over 100 crystals, our DFT code's and VASP's mean charges of an element differed by 0.01 e in the median, and by about 0.3 e at most, in perchlorates, where our DFT code's match a calculation with all the electrons."}, "notes": ["Sites are numbered by element in the order of the structure's list, and are given only where an element's atoms differ by 0.05 e or more.", "A Bader charge is not an oxidation state: in a salt it's usually smaller, and in an alloy it also counts how the atoms share the space.", "Our own script averages the atoms' charges, and gives any maximum of the density on a bond between two like atoms of a non-metal or metalloid to those atoms.", "Electrons between the atoms, as in an electride, count as an atom's unless the density has a maximum there."], "structure": {"cell": {"a": 6.346, "b": 8.156, "c": 8.996, "beta": 134.51}, "sites": [["Pd", "4e", 0.0011, 0.1259, 0.2458], ["Pd", "4e", 0.2013, 0.6167, 0.651], ["Pd", "4e", 0.2024, 0.1266, 0.6508], ["Pd", "4e", 0.3861, 0.1249, 0.0396], ["Pd", "4e", 0.4081, 0.6262, 0.0488], ["B", "4e", 0.216, 0.6334, 0.1602]], "relaxed_in": "r²SCAN", "starting_structure": "a calculated one from the Materials Project"}, "values": {"mean_charges_e": {"Pd": -0.09, "B": 0.46}, "charges_of_unlike_sites_e": {"Pd1": -0.09, "Pd2": -0.11, "Pd3": -0.05, "Pd4": -0.1, "Pd5": -0.1}, "mean_basin_volumes_Å3": {"Pd": 15.5, "B": 5.5}}, "ground_state": {"method": "r²SCAN", "program": "our DFT code", "energy_above_hull_meV_per_atom": 0, "magnetic_order": "none"}, "run_times": {"this_property": ["Our DFT code, r²SCAN single point with Bader charges (24 atoms, 256 k-points): 47 s on 16 vCPUs (AMD EPYC)."]}}